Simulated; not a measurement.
{"formula": "ZrCuGa5", "space_group": "P4/mmm", "property": "plasma frequency and Fermi velocity", "method": {"name": "r²SCAN", "program": "The DFT code and BoltzTraP2 26.3.1", "known_error": "In our tests on 28 metals, its plasma frequencies missed the measured ones by 13% in the median and were mostly too high, most of all in the magnets Fe and FeSn, at 1.7 and 2.6 times the measured."}, "notes": ["BoltzTraP2 interpolated the bands from 2720 irreducible k-points. The sums over the Fermi surface are at 300 K, without spin–orbit coupling. The plasma frequency is Drude's, unscreened. All electrons are taken to have one mean free path λ, which isn't calculated. Correlations that make electrons heavier are left out."], "values": {"plasma_frequency_eV": 6.06, "rms_fermi_velocity_1e5_m_per_s": 8.54, "resistivity_times_mean_free_path_1e-16_ohm_m2": 12.2, "lowest_plasma_frequency_eV": 5.34, "highest_plasma_frequency_eV": 6.38, "resistivity_times_mean_free_path_along_best_axis_1e-16_ohm_m2": 11.6, "resistivity_times_mean_free_path_along_worst_axis_1e-16_ohm_m2": 13.7}, "structure": {"cell": {"a": 4.221, "c": 6.566}, "sites": [["Zr", "1a", 0, 0, 0], ["Cu", "1b", 0, 0, 0.5], ["Ga", "1c", 0.5, 0.5, 0], ["Ga", "4i", 0, 0.5, 0.2986]], "relaxed_in": "r²SCAN", "starting_structure": "a calculated one from the Alexandria database"}, "ground_state": {"method": "r²SCAN", "program": "dft", "energy_above_hull_meV_per_atom": 81, "magnetic_order": "none"}, "notes_on_the_results": {"notes": ["The plasma frequency is 6.38 eV in the ab plane and 5.34 along c, with a root mean square of 6.06. On their own k-mesh, these sums have 0.32 states per eV and atom at the Fermi level.", "The resistivity times λ is 11.6 × 10⁻¹⁶ Ω m² in the ab plane and 13.7 along c, with a harmonic mean of 12.2."]}, "run_times": {"this_property": ["r²SCAN single point with band energies, 2 runs (7 atoms, 384 k-points): 12 s (bands at 75 k-points) and 13 s (bands at 168 k-points) on 4 vCPUs (AMD EPYC).", "r²SCAN single point with band energies, 8 runs (7 atoms, 384 k-points): from 6 s (bands at 320 k-points) to 17 s (bands at 1,360 k-points) on 16 vCPUs (AMD EPYC), summing to 83 s.", "BoltzTraP2, band interpolation and Boltzmann transport, 5 runs (7 atoms, 4 bands): from 10 s (75 irreducible k-points) to 69 s (2,720 irreducible k-points) on 4 vCPUs (AMD EPYC), summing to 2.0 min.", "Together these used 32 vCPU-minutes."]}}